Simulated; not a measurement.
{"formula": "In6S7", "space_group": "P2_1/m", "property": "the band gap in LAK, TASK, mTASK or HLE17, semilocal stand-ins for a hybrid", "method": {"name": "a meta-GGA made for gaps, starting from the crystal as relaxed in r²SCAN", "program": "VASP 6.6.1", "settings": {"functional": "HLE17"}, "run_in": "HLE17", "in_general": "Each meta-GGA is self-consistent on the ground state's structure and magnetic order, without spin–orbit coupling. Against measured gaps, our mean signed errors for s–p semiconductors and for insulators over 4.5 eV were: TASK +0.1 and −0.5 eV, mTASK +0.4 and +0.5, LAK −0.2 and −2.4, HLE17 −0.3 and −1.7, and r²SCAN −0.6 and −2.5. All were low for oxides with empty d shells, and TASK averaged −0.7 in oxides and fluorides. VASP gives the levels, and our own scripts find the band edges. Any check in GPAW calls Libxc through a wrapper of our own for LAK and HLE17, and makes some of its PAW files afresh.", "caveats": ["HLE17's authors scaled its exchange and correlation empirically, partly to match semiconductors' measured band gaps, and this crystal may have been among those used."]}, "values": {"band_gap_in_HLE17_in_eV": 0.76, "excess_of_the_least_direct_gap_over_the_band_gap_in_HLE17_in_eV": 0}, "structure": {"cell": {"a": 9.168, "b": 3.906, "c": 17.39, "beta": 101.98}, "sites": [["In", "2e", 0.0239, 0.25, 0.1035], ["In", "2e", 0.0711, 0.25, 0.6238], ["In", "2e", 0.327, 0.25, 0.9689], ["In", "2e", 0.4719, 0.25, 0.7768], ["In", "2e", 0.6442, 0.25, 0.4531], ["In", "2e", 0.8172, 0.25, 0.6875], ["S", "2e", 0.1163, 0.25, 0.8485], ["S", "2e", 0.1671, 0.25, 0.4971], ["S", "2e", 0.2381, 0.25, 0.2286], ["S", "2e", 0.537, 0.25, 0.0894], ["S", "2e", 0.5583, 0.25, 0.5898], ["S", "2e", 0.7511, 0.25, 0.324], ["S", "2e", 0.8313, 0.25, 0.9675]], "relaxed_in": "r²SCAN", "starting_structure": "a measured one from the Crystallography Open Database"}, "notes_on_the_results": {"notes": ["Band gap in HLE17, by VASP, on the structure that r²SCAN gave: 0.76 eV, direct, at the zone-boundary point k = (0, 0, 0.5). Here k is in the reciprocal axes of the conventional cell.", "Band gap in r²SCAN itself, by our DFT code in the ground state: 0.46 eV, direct, at the zone-boundary point k = (0, 0, 0.5)."]}, "run_times": {"this_calculation": ["VASP, HLE17 ground state and band-edge search (26 atoms, 36 k-points): 63 min on 16 vCPUs (AMD EPYC)."]}}